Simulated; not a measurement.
{"formula": "Ga3AlSb4", "space_group": "P-43m", "property": "piezoelectric response", "method": {"name": "r²SCAN+rVV10, from the Berry phases and stresses of strained cells, the Born charges and the vibrations at Γ, at 0 K, with the response to a field in r²SCAN", "program": "dft", "known_error": "In our tests of r²SCAN on three crystals like wurtzite, d₃₃ was 2 to 20% from the measured one, and a soft crystal's coefficients, or those whose electrons' and atoms' parts largely cancel, can be much further off."}, "notes": ["The coefficients are the independent ones of one domain, in Voigt's notation, with x along a and y in the plane of a and b. e is for a held strain, and d for a free crystal.", "The values leave out spin–orbit coupling.", "The remaining notes are on the crystal's structure and ground state.", "Without spin–orbit coupling, a narrow gap in r²SCAN+rVV10 of a compound of Sb, Te, Hg or Tl can be too wide as well as too narrow.", "With spin–orbit coupling a gap in r²SCAN+rVV10 is usually too narrow, so it needn't be nearer the real one than the gap without."], "caution": "Some of these results are doubtful; see the notes after them.", "values": {"largest_longitudinal_e_C_per_m2": 0.21, "largest_longitudinal_d_pC_per_N": 2.4, "largest_shear_d_pC_per_N": 4.2, "size_of_hydrostatic_d_pC_per_N": 0.0, "largest_longitudinal_g_mV_m_per_N": 18.4, "largest_thickness_coupling_k2_percent": 0.3, "largest_shear_thickness_coupling_k2_percent": 0.6, "largest_clamped_film_e31f_C_per_m2": 0.18, "largest_harvesting_figure_GPa": 0.3, "e_C_per_m2": {"e14": -0.18}, "d_pC_per_N": {"d14": -4.2}, "elastic_constants_GPa": {"C11": 88.2, "C12": 40.5, "C44": 43.2}}, "structure": {"cell": {"a": 6.119}, "sites": [["Ga", "3c", 0, 0.5, 0.5], ["Al", "1a", 0, 0, 0], ["Sb", "4e", 0.2507, 0.2507, 0.2507]], "relaxed_in": "r²SCAN+rVV10", "starting_structure": "an ordered model of a disordered alloy, made by putting other elements into a structure from the Materials Project or the Crystallography Open Database and relaxing it with the learned potential PET-OMat"}, "ground_state": {"method": "r²SCAN+rVV10", "program": "dft", "energy_above_hull_meV_per_atom": 2, "magnetic_order": "none"}, "notes_on_the_results": {"notes": ["The longitudinal e is largest in size along [111], at −0.21 C/m². Of that, −0.71 comes from the electrons with the atoms held, and +0.50 from the atoms' shifts, to which the vibration at 220 cm⁻¹ (69% Ga and 30% Sb, by kinetic energy) gives +0.36.", "A plate's most nearly longitudinal thickness vibration has a coupling k² of up to 0.3%, with the plate's normal along [111]. Along it, the static permittivity with the cell held is 14.8, and the stiffness against stretching is 114 GPa. A shear thickness vibration's k² is up to 0.6%, with the normal along [110]. Its motion is along (x, y, z) = (0.00, 0.00, 1.00), with an e of 0.18 C/m² in size and a stiffness at zero field of 43.2 GPa. The static permittivity along that normal is 14.8.", "In a film that its substrate holds in the plane, the transverse coefficient e₃₁,f, which is the charge on its faces for a stretch in the plane, is up to 0.18 C/m² in size, with the film's normal along [001]. With that normal, e₃₁,f is −0.18 C/m² for a stretch along (x, y, z) = (0.71, 0.71, 0.00), against +0.18 for one across that. Of the −0.18, −0.62 comes from the electrons with the atoms held, and +0.44 from the atoms' shifts, to which the vibration at 220 cm⁻¹ (69% Ga and 30% Sb, by kinetic energy) gives +0.31. The harvesting figure e₃₁,f²/ε is up to 0.3 GPa, with the normal along [001], where the film's relative permittivity is 14.8.", "In size, the largest longitudinal d is 2.4 pC/N, along [111]. The largest voltage coefficient g of a plate with electrodes on its faces, which is d over the free crystal's permittivity, both along its normal, is 18.4 mV m/N, along [111]. The largest shear coefficient of any cut is 4.2 pC/N in size, with the field along [001], and the shear in the plane normal to the field. The crystal isn't polar, so an equal pressure on all sides gives no polarisation.", "The electrons' and the atoms' parts largely cancel, so e and the figures that follow from it are rough."]}, "run_times": {"this_property": ["r²SCAN+rVV10 finite-difference Γ-point phonons with their ground state (8 atoms, 256 k-points): 52 s on 16 vCPUs (AMD EPYC).", "r²SCAN DFPT permittivity and Born charges with their ground state (8 atoms, 256 k-points, 256-point k-mesh for the density and further k-points of its own for the field's response): 25 s on 16 vCPUs (AMD EPYC).", "r²SCAN+rVV10 single point with Berry-phase polarisation (8 atoms, 8×8×8 k-mesh): 67 s on 4 vCPUs (Intel Xeon).", "r²SCAN+rVV10 single point with Berry-phase polarisation, 2 runs (8 atoms, 8×8×8 k-mesh): 39 to 46 s each on 16 vCPUs (AMD EPYC).", "Together these used 48 vCPU-minutes."]}}